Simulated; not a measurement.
{"formula": "SnO2", "space_group": "Pa-3", "property": "point defect", "of": {"defect": "C on O's site"}, "method": {"name": "DD-RSH-CAM supercell at one k-point, with the atoms held where r²SCAN left them after a search in PBEsol, and corrected for its size", "program": "VASP 6.6.1, with our DFT code for the band gap and the permittivities, and pydefect 0.10.1 for the correction", "known_error": "Four deep acceptors' levels were 0.4 to 1.2 eV deeper than measured."}, "notes": ["VASP then ran DD-RSH-CAM on seven of the defect's structures and on the perfect cell, with the atoms held. Those are the states that were stable in r²SCAN or might become so, and the hybrid hasn't tested any other charge. The valence-band top is the perfect cell's highest level, moved by r²SCAN's step from its k-point to the true top, and the gap of 3.4 eV is DD-RSH-CAM's by our DFT code. These values leave out spin–orbit coupling, which hardly changes the ground state's gap. DD-RSH-CAM's share of exact exchange falls from 100% at short range to 21% at long range, which is the inverse of the crystal's electronic permittivity, and is half way between at 0.3 Å.", "The remaining notes are on the crystal's structure and ground state.", "The gap of an oxide of Zn, Cd, In or tetravalent Sn in r²SCAN is often half the real one."], "caution": "Some of these results are doubtful; see the notes after them.", "structure": {"cell": {"a": 5.101}, "sites": [["Sn", "4a", 0, 0, 0], ["O", "8c", 0.3397, 0.3397, 0.3397]], "relaxed_in": "r²SCAN", "starting_structure": "a calculated one from the Materials Project"}, "values": {"host_band_gap_eV": 3.42, "stable_charges": [4, 3, 2, 1, 0], "further_charges_may_be_stable": true, "transition_levels": [{"charges": "+4/+3", "above_valence_band_eV": 3.33, "below_conduction_band_eV": 0.09, "kind": "shallow donor"}, {"charges": "+3/+2", "above_valence_band_eV": 3.37, "below_conduction_band_eV": 0.05, "kind": "shallow donor"}, {"charges": "+2/+1", "above_valence_band_eV": 3.4, "below_conduction_band_eV": 0.02, "kind": "shallow donor"}, {"charges": "+1/0", "above_valence_band_eV": 3.42, "below_conduction_band_eV": 0.0, "kind": "shallow donor"}]}, "ground_state": {"method": "r²SCAN", "program": "our DFT code", "energy_above_hull_meV_per_atom": 99, "magnetic_order": "none"}, "notes_on_the_results": {"notes": ["Charges from +4 to −2 were calculated, in a supercell of 96 atoms whose images lie 10.2 Å apart. There, at one mean-value k-point, away from Γ, VASP relaxed 22 defect structures with PBEsol, and then, with r²SCAN, the best at each charge that the defect held. A relaxation stops, often at its first step in the second functional, once it is predicted to gain under 4 meV more in the first or 8 meV in the second, and that gain is counted. One that runs out of steps may have up to 50 meV left. The size correction (after Kumagai and Oba) uses a static permittivity of 21.", "As the Fermi level rises through the gap, the defect's charge goes from +4 to +3, then +2, then +1, then 0. (+4/+3) is shallow: no deeper state of its electron was found, and a hydrogen-like model with a calculated band mass of 0.18 free-electron masses binds it by roughly 0.093 eV. (+3/+2) is shallow: no deeper state of its electron was found, and a hydrogen-like model with a calculated band mass of 0.18 free-electron masses binds it by roughly 0.052 eV. (+2/+1) is shallow: no deeper state of its electron was found, and a hydrogen-like model with a calculated band mass of 0.18 free-electron masses binds it by roughly 0.023 eV. (+1/0) is shallow: no deeper state of its electron was found, and a hydrogen-like model with a calculated band mass of 0.18 free-electron masses binds it by under 0.01 eV. No negative state was found to be stable in the gap (though the crossing (+4/−1) lies only 0.17 eV inside the conduction band).", "Counting from the valence-band top, the study from r²SCAN's energies, in HSE06's gap of 2.6 eV, has (+4/+3) shallow, about 0.093 eV from the conduction-band bottom by a hydrogen-like model; (+3/+2) shallow, about 0.052 eV from the conduction-band bottom by a hydrogen-like model; (+2/+1) shallow, about 0.023 eV from the conduction-band bottom by a hydrogen-like model; (+1/0) shallow, under 0.01 eV from the conduction-band bottom by a hydrogen-like model.", "At a charge of +4, it has 3 O at 1.40 Å and 1 Sn at 2.12 Å, where O had 3 Sn at 2.08 Å (of which 2 Sn are now 3.15 to 3.81 Å away), and lies 1.9 Å off the site, and one O atom has moved 1.2 Å towards the defect's site.", "These further numbers aren't settled. Another state at a charge of +3 isn't counted, since some of the charge is in a band. If it is counted, then by DD-RSH-CAM's own states, at +4, +3, +2, +1, 0 and −1, (+4/+3) lies 0.40 eV inside the conduction band. The energy of so spread an electron depends on the cell. At its one k-point, the perfect crystal's lowest empty level lies 1.09 eV above the conduction-band bottom, and the electron gains up to 0.37 eV by exchange with itself.", "No charge more positive than +4 was calculated, though it may reach one, so a level may be missing. Only the nearest neighbours are listed, so longer bonds may be left out.", "A shallow level's depth isn't the hybrid's own, since the model takes its mass and permittivity from the study in r²SCAN. In our tests on nine oxides of Zn, Cd or main-group metals, DD-RSH-CAM's gap was always wider than the measured one, by 0.7 eV on average. So this gap may be too wide, and levels may lie nearer one edge or both than is given.", "The remaining notes are on the crystal's structure and ground state.", "The crystal lies 99 meV per atom above another structure of this formula, one from the Materials Project in space group P4_2/mnm."]}, "run_times": {"this_property": ["Our DFT code, r²SCAN DFPT permittivity and Born charges with their ground state (12 atoms, 108 k-points, further k-points of its own for the field's response): 16 s on 16 vCPUs (AMD EPYC).", "Our DFT code, RPA@r²SCAN dielectric matrix at one q-point with its ground state (12 atoms, 4 k-points, 1,191 empty bands, 150 eV screening cutoff): 12 s on 16 vCPUs (Intel Xeon).", "Our DFT code, DD-RSH-CAM single point (12 atoms, 5×5×5 k-mesh): 22 s on 16 vCPUs (Intel Xeon).", "Our DFT code, DD-RSH-CAM's screened stand-in single point with band energies (12 atoms, 5×5×5 k-mesh, bands at 1 k-point): 25 s on 16 vCPUs (Intel Xeon).", "Our DFT code, r²SCAN single point (12 atoms, 5×5×5 k-mesh): 7 s on 4 vCPUs (Intel Xeon).", "Our DFT code, HSE06 single point with band energies (12 atoms, 5×5×5 k-mesh, bands at 1 k-point): 22 s on 16 vCPUs (Intel Xeon).", "Our DFT code, r²SCAN single point with band energies (12 atoms, 128 k-points, bands at 4 k-points): 6 s on 4 vCPUs (Intel Xeon).", "Our DFT code, r²SCAN DFPT Γ-point phonons, permittivity and Born charges with their ground state (12 atoms, 108 k-points, further k-points of its own for the field's response): 27 s on 16 vCPUs (AMD EPYC).", "pydefect, finite-size charge corrections, 32 runs: 2 to 4 s each on 4 vCPUs, summing to 79 s.", "Its runs, timed or not, include those on the perfect crystal, and the semilocal search for the defect's structures."]}}